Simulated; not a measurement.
{"formula": "ErCuPb", "space_group": "P6_3mc", "property": "optical response and colour of a metal", "method": {"name": "r²SCAN", "program": "our DFT code", "known_error": "In our tests on 21 metals, its reflectance near 633 nm missed the measured one by 4 percentage points in the median, but by 19 to 28 in copper, TiN and AuAl₂, and in an earlier test by 38 in VN."}, "notes": ["The spectrum is that of independent particles, without local fields or spin–orbit coupling. The free electrons' damping isn't calculated, but taken as 0.1 eV. The transitions between bands are smeared by 0.1 eV, and their lifetimes, which would smooth peaks and dips, are left out.", "A reflectance is a flat surface's at normal incidence, and the colour is that of its mirror reflection in daylight. They and ε are means over polarisations. The film is free-standing and has that mean ε, and the sunlight is AM1.5G. The sphere is far smaller than the wavelength, and a value for a range is a mean over photon energy.", "r²SCAN puts the filled d bands of Cu too high, so any transitions from them begin too low, in a true metal by some tenths of an eV. The 4f electrons of Er are held in the core, so every transition from or to them is missing.", "The lowest plasmon is taken as the first energy at which ε₁ rises through zero with an ε₂ under 2, or under 5 if that zero is sharp. The strongest peak of energy loss can lie far higher. Over 8 eV ε₁ often grazes zero, so the plasmon can be many eV wide, and another zero could have counted. Its energy hasn't been tested against measurement.", "The remaining notes are on the crystal's structure and ground state.", "A real form can lie above another if it is made at high pressure or temperature. DFT can also misrank two forms, as r²SCAN puts rutile above anatase, and hcp Co above bcc.", "Er is calculated as trivalent, with its 4f electrons held in the core, so their moment and levels are left out. Its PAW file is pslibrary's, regenerated with an added f projector that was set by agreement with VASP.", "The ground state's values with spin–orbit coupling are our DFT code's without it, plus the changes that VASP finds in r²SCAN, since our DFT code can't add it with our PAW files that hold 4f electrons in the core."], "structure": {"cell": {"a": 4.544, "c": 7.307}, "sites": [["Er", "2a", 0, 0, 0], ["Cu", "2b", "1/3", "2/3", 0.1662], ["Pb", "2b", "1/3", "2/3", 0.7694]], "relaxed_in": "r²SCAN", "starting_structure": "a calculated one from the Materials Project"}, "values": {"unscreened_plasma_energy_of_free_electrons_eV": 2.14, "least_unscreened_plasma_energy_over_polarisations_eV": 1.45, "polarisation_of_plasmon_and_onset": "across c", "lowest_plasmon_eV": 13.45, "interband_onset_eV": null, "reflectance_percent": {"450 nm": 50, "550 nm": 57, "633 nm": 59, "650 nm": 59}, "permittivity_at_633_nm": {"ε1": 14, "ε2": 36}, "interband_ε2": {"0.5 eV": 2.5, "0.75 eV": 3.8, "1 eV": 19, "1.25 eV": 17, "1.5 eV": 16, "2 eV": 35, "3 eV": 13, "5 eV": 9.6}, "colour_CIELAB": {"L*": 80, "a*": -1, "b*": 7, "C*": 7}, "sunlight_absorbed_by_an_opaque_piece_percent": 49, "daylight_through_a_10_nm_film_percent": 15, "width_of_hyperbolic_range_eV": 0.0, "absorption_of_a_small_sphere_in_water_um2_per_um3": {"400 to 700 nm": 12, "700 to 1350 nm": 2.6}, "mean_interband_ε2_from_800_to_2500_nm": 13}, "ground_state": {"method": "r²SCAN", "program": "our DFT code", "energy_above_hull_meV_per_atom": 29, "magnetic_order_without_4f_moments": "none"}, "notes_on_the_results": {"notes": ["The free electrons' plasma energy is 2.14 eV (2.4 across c and 1.4 along c). The plasmon is given for light polarised across c, where the crystal conducts best. That polarisation's ε₁ first rises through zero at 0.48 eV, but with an ε₂ of 8.2 that is too damped to count as a plasmon. The lowest zero that is sharp, or has little loss, is the plasmon at 13.45 eV.", "Up to 8 eV, the mean ε₂ of the transitions between bands has local peaks of 23 at 1.1 eV, 35 at 2.0 eV and 17 at 3.9 eV. For light polarised across c, the ε₂ of the transitions between bands is already over 1 at 0.3 eV, the lowest energy that is looked at, so no onset is given. A clear window, in which it stays under 1 just above the plasmon, is looked for only where the plasmon lies under 5 eV.", "At 633 nm, depending on the polarisation, it reflects 58% across c and 62% along c, a contrast of 4 points.", "The absorption of a small sphere of it in water has no strong, clear peak between 0.5 and 5 eV, but rises to 56 μm² per μm³ by 5 eV. The sphere's plasmon needs ε₁ near −3.5 and a small ε₂.", "From 2.25 eV to 3.83 eV, ε₁ is negative for one polarisation and positive for another, and that is the widest of several such stretches. But to count as hyperbolic it has to be larger in size than ε₂ in both, and no such range is 0.05 eV wide. Within that stretch it comes nearest at 2.80 eV, where ε is 3.9 + 15i across c and −6.7 + 15i along c.", "The remaining notes are on the crystal's structure and ground state.", "The crystal lies 29 meV per atom above another structure of this formula, one built by analogy with a form of ErAuPb, in space group F-43m."]}, "run_times": {"this_property": ["Our DFT code, r²SCAN single point with independent-particle optics (6 atoms, 600 k-points, 48 empty bands): 14 min on 4 vCPUs (AMD EPYC)."]}}